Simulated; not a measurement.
{"formula": "CeSbBr6", "space_group": "C2/m", "property": "band gap", "method": {"name": "HSE06, without phonons or spin–orbit coupling", "program": "dft", "known_error": "We have no test on such magnets, and in our tests on 44 magnetic insulators of 3d metals HSE06 missed the measured gap by 0.7 eV on average."}, "notes": ["The least direct gap is taken within one spin.", "Spin–orbit coupling, which is left out, splits a partly filled f shell, and may change this gap markedly.", "Coordinates of k are in the reciprocal axes of the conventional cell.", "The remaining notes are on the crystal's structure and ground state.", "r²SCAN leaves the 4f electron of trivalent Ce at the Fermi level, which can make an insulator a metal. A partly filled 4f shell has several states in r²SCAN, and a calculation can end in one that is up to 0.1 eV per atom above the lowest.", "r²SCAN+rVV10 can choose the wrong magnetic order, or give one to a crystal that really has none."], "caution": "The crystal's structure or ground state is in some doubt; see the notes after the results.", "values": {"band_gap_eV": 3.17, "gap_type": "between opposite spins", "valence_top_at": "zone-boundary point k = (0, 0, 0.5)", "conduction_bottom_at": "zone-boundary point k = (0, 1, 0.5)", "least_direct_gap_eV": 3.22, "least_direct_gap_at": "zone-boundary point k = (0, 0, 0.5)", "band_gap_with_spin_orbit_eV": null}, "structure": {"cell": {"a": 7.07, "b": 11.658, "c": 7.054, "beta": 107.04}, "sites": [["Ce", "2a", 0, 0, 0], ["Sb", "2d", 0, 0.5, 0.5], ["Br", "4i", 0.2487, 0, 0.7404], ["Br", "8j", 0.2369, 0.3328, 0.7443]], "relaxed_in": "r²SCAN+rVV10", "starting_structure": "a calculated one from the Alexandria database"}, "ground_state": {"method": "r²SCAN+rVV10", "program": "dft", "energy_above_hull_meV_per_atom": 82, "band_gap_eV": 1.0, "band_gap_with_spin_orbit_eV": 0.96, "magnetic_order": "ferromagnetic", "kind_of_order_is_decided_in_this_method": false}, "notes_on_the_results": {"notes": ["The valence top is in the minority spin, and the conduction bottom in the other.", "HSE06 with spin–orbit coupling isn't set up here for magnets. The change that the coupling makes in r²SCAN+rVV10 would leave a gap of 3.13 eV, but what it does to this partly filled shell there needn't hold in HSE06.", "The remaining notes are on the crystal's structure and ground state.", "The magnetic order is undecided, since the lowest states are too close to rank with confidence.", "The magnetic order is in doubt, since the runs that ranked the orders may have filled the orbitals differently."]}, "run_times": {"this_property": ["HSE06 single point with band energies (8 atoms, 3×3×3 k-mesh, bands at 6 k-points, spin-polarised): 97 s on 16 vCPUs (AMD EPYC)."]}}